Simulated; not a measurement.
{"formula": "Li4Fe2Cr3Ti3O16", "space_group": "P1", "property": "orbital make-up of the electronic states", "method": {"name": "r²SCAN+U (U = 2.5 eV on Fe, 1 eV on Cr and 1.4 eV on Ti), with Löwdin's projections of the states", "program": "our DFT code", "known_error": "In our tests on eleven compounds of Cr to Ni, VASP's U, which acts on other orbitals than our DFT code's, gave the d states 1 to 9 points more of the valence edge, in one made the lowest empty state another band's, and moved the d states' centre up by up to 0.4 eV and the anion's p down by up to 0.6 in the five where those were compared, while another choice of orbitals often changes a share by 10 to 60% of itself."}, "notes": ["Our DFT code projects the states on free atoms' orbitals, made orthogonal by Löwdin's method, and our own script averages over energy, so counts and shares are approximate.", "A shell's centre is the mean energy of the middle 80% of its filled states, over all its element's atoms, and its marks are the means around their 10% and 90% points. Its count includes its share of the bonds, so a formally empty shell has one too.", "What a shell has below the lowest energy that is counted, as in the 2s bands of N, O and F, is left out, so its count can be short.", "Energies are from the valence-band top, and states are counted down to −12 eV. A shell may have gaps between its marks, so its centre is a mean and needn't be a level. Weight in a distant band can pull a mark far out, and the centre too.", "The U lowers the filled states of the shell that it acts on and raises the empty ones, so these figures depend on its size.", "The shares of the highest filled and the lowest empty state are means over any states that are degenerate with them. Those within 0.3 eV can differ, since a flatter band nearby can outweigh that state.", "The rest of the states lies in shells that aren't named, such as most elements' outer s, or in no orbital, as between the atoms. Most metals' empty p shells aren't projected on, so their neighbours' counts and shares take in part of that weight.", "The remaining notes are on the crystal's structure and ground state.", "In our tests on oxides, the gap in r²SCAN with a U missed measured ones by 0.5 eV on average, and was about as often too wide as too narrow.", "r²SCAN+U can choose the wrong magnetic order, or give one to a crystal that really has none."], "caution": "The crystal's structure or ground state is in some doubt; see the notes after the results.", "structure": {"cell": {"a": 5.827, "b": 5.839, "c": 9.486, "alpha": 90.23, "beta": 89.95, "gamma": 60.23}, "sites": [["Li", "1a", 0, 0, 0], ["Li", "1a", -0.002, 0.0128, 0.4964], ["Li", "1a", 0.3357, 0.3381, 0.5977], ["Li", "1a", 0.6609, 0.6846, 0.1014], ["Fe", "1a", 0.34, 0.3468, 0.0022], ["Fe", "1a", 0.6758, 0.6692, 0.5016], ["Cr", "1a", 0.1763, 0.6789, 0.287], ["Cr", "1a", 0.6605, 0.1794, 0.2805], ["Cr", "1a", 0.8308, 0.8389, 0.7814], ["Ti", "1a", 0.1618, 0.1974, 0.272], ["Ti", "1a", 0.3422, 0.8349, 0.7763], ["Ti", "1a", 0.8391, 0.3455, 0.7814], ["O", "1a", 0.0025, 0.0082, 0.6817], ["O", "1a", 0.0047, 0.0104, 0.1841], ["O", "1a", 0.0325, 0.5013, 0.16], ["O", "1a", 0.1642, 0.1717, 0.8933], ["O", "1a", 0.1668, 0.6837, 0.8929], ["O", "1a", 0.3298, 0.3444, 0.3909], ["O", "1a", 0.3276, 0.8398, 0.3921], ["O", "1a", 0.4716, 0.4991, 0.1637], ["O", "1a", 0.4765, 0.0508, 0.1559], ["O", "1a", 0.5181, 0.9679, 0.6556], ["O", "1a", 0.5201, 0.5226, 0.6604], ["O", "1a", 0.6635, 0.6725, 0.8912], ["O", "1a", 0.6783, 0.1746, 0.8945], ["O", "1a", 0.8402, 0.3344, 0.3947], ["O", "1a", 0.8507, 0.8385, 0.3872], ["O", "1a", 0.965, 0.5223, 0.6578]], "relaxed_in": "r²SCAN+U (U = 2.5 eV on Fe, 1 eV on Cr and 1.4 eV on Ti)", "starting_structure": "a calculated one from the Materials Project"}, "values": {"filled_shells": {"Fe 3d": {"electrons_per_atom": 5.6, "centre_eV": -6.27, "lower_mark_eV": -7.2, "upper_mark_eV": -2.4}, "Cr 3d": {"electrons_per_atom": 4.0, "centre_eV": -2.56, "lower_mark_eV": -5.4, "upper_mark_eV": -0.3}, "Ti 3d": {"electrons_per_atom": 1.9, "centre_eV": -4.16, "lower_mark_eV": -5.6, "upper_mark_eV": -2.3}, "O 2p": {"electrons_per_atom": 5.0, "centre_eV": -3.33, "lower_mark_eV": -5.3, "upper_mark_eV": -1.5}}, "shares_within_0.3_eV_of_the_valence_band_top_percent": {"Cr 3d": 58, "O 2p": 36, "Fe 3d": 2, "Ti 3d": 1, "the rest": 3}, "shares_within_0.3_eV_of_the_conduction_band_bottom_percent": {"Cr 3d": 59, "O 2p": 31, "Fe 3d": 5, "Ti 3d": 1, "the rest": 4}, "shares_of_the_highest_filled_state_percent": {"Cr 3d": 54, "O 2p": 40, "Fe 3d": 2, "Ti 3d": 1, "the rest": 4}, "shares_of_the_lowest_empty_state_percent": {"Cr 3d": 61, "O 2p": 28, "Fe 3d": 6, "Ti 3d": 1, "the rest": 5}, "other_spins_edge_below_the_valence_band_top_eV": 0.75, "other_spins_edge_above_the_conduction_band_bottom_eV": 1.73, "top_and_bottom_have_opposite_spins": false}, "ground_state": {"method": "r²SCAN+U", "program": "our DFT code", "energy_above_hull_meV_per_atom": 39, "magnetic_order": "ferrimagnetic"}, "notes_on_the_results": {"notes": ["The remaining notes are on the crystal's structure and ground state.", "The electrons with a U may settle in several states, and this is the lowest that a search found in this cell."]}, "run_times": {"this_property": ["Our DFT code, r²SCAN+U single point with density of states (28 atoms, 108 k-points, 726-point k-mesh for the density of states, spin-polarised): 6.4 min on 16 vCPUs (AMD EPYC)."]}}